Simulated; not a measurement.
{"formula": "Tl4CrPu3S8", "space_group": "R-3m", "property": "magnetic ground state among collinear orders", "method": {"name": "r²SCAN+rVV10", "program": "dft", "known_error": "On compounds of Ce, Yb and the actinides in our tests, it told rightly whether a magnet has a net moment or is an antiferromagnet in 29 of 41, and gave moments to 30 of 43 that have no magnetic order."}, "notes": ["The moments are spins alone, and a site's is that within a sphere whose radius is about 0.4 of its atom's shortest bond.", "A label such as S1 counts that element's sites, in the structure's order.", "The values with spin–orbit coupling rest on a further run, with no atom moved and the spins started along c. All the others leave it out. A small change in an actinide's spin doesn't show that the coupling matters little.", "A partly filled 5f shell has several states in r²SCAN, and a calculation can end in one that is up to 0.1 eV per atom above the lowest, with another gap and another ranking of the magnetic orders.", "The moments on plutonium are the spins alone, without the orbital moment, which opposes the spin and is usually as large or larger. The real moments on plutonium, and their order, may be quite different, or they may vanish. With five 5f electrons plutonium's real moment is about 1 μB at most, and with six it is zero, so a larger spin here doesn't mean a larger real moment.", "r²SCAN puts the filled 5f levels of plutonium too high and the empty ones too low, so the real gap may be much wider than r²SCAN's.", "With spin–orbit coupling a gap in r²SCAN+rVV10 is usually too narrow, so it needn't be nearer the real one than the gap without."], "caution": "Some of these results are doubtful; see the notes after them.", "values": {"magnetic_order": "ferromagnetic", "kind_of_order_is_decided_in_this_method": true, "net_moment_μB_per_formula_unit": 18.0, "magnetisation_T": 0.52, "site_moments_μB": {"Cr": 3.04, "Pu": 4.67, "S1": -0.08, "S2": -0.08}, "with_spin_orbit": {"sizes_of_spin_moments_μB": {"Cr": 3.08, "Pu": 4.46}, "net_spin_moment_μB_per_formula_unit": 17.53}, "without_it_on_the_same_k_points": {"sizes_of_spin_moments_μB": {"Cr": 3.04, "Pu": 4.67}, "net_spin_moment_μB_per_formula_unit": 18.0}, "list_of_orders": [{"order": "parallel spins", "energy_meV_per_magnetic_atom": 0}, {"order": "spins opposed in none of the Cr–Pu pairs at 3.97 Å, none of the Pu–Pu pairs at 3.97 Å and all of the Cr–Pu pairs at 7.73 Å", "energy_meV_per_magnetic_atom": 2.1}, {"order": "spins opposed in 1/3 of the Cr–Pu pairs at 3.97 Å, 1/3 of the Pu–Pu pairs at 3.97 Å and 1/3 of the Cr–Pu pairs at 7.73 Å", "energy_meV_per_magnetic_atom": 25}, {"order": "spins opposed in all of the Cr–Pu pairs at 3.97 Å, none of the Pu–Pu pairs at 3.97 Å and none of the Cr–Pu pairs at 7.73 Å", "energy_meV_per_magnetic_atom": 33}, {"order": "Cr opposed to Pu (spins opposed in all of the Cr–Pu pairs at 3.97 Å, none of the Pu–Pu pairs at 3.97 Å and all of the Cr–Pu pairs at 7.73 Å)", "energy_meV_per_magnetic_atom": 34}]}, "structure": {"cell": {"a": 7.947, "c": 22.159}, "sites": [["Tl", "3a", 0, 0, 0], ["Tl", "9e", 0.5, 0, 0], ["Cr", "3b", 0, 0, 0.5], ["Pu", "9d", 0.5, 0, 0.5], ["S", "6c", 0, 0, 0.2353], ["S", "18h", 0.1536, 0.8464, 0.5635]], "relaxed_in": "r²SCAN+rVV10", "starting_structure": "a calculated one from the Alexandria database"}, "ground_state": {"method": "r²SCAN+rVV10", "program": "dft", "energy_above_hull_meV_per_atom": 44}, "notes_on_the_results": {"notes": ["By their coarse meshes of k-points, the list's energies can be several meV off.", "This is the lowest state found from ten collinear starts. The list's distances and energies, per Cr or Pu atom, are from rougher runs with fewer k-points, on the structure relaxed from parallel spins. With the full k-points, and relaxed only where that promised a gain, the best other state lies 2.1 meV per Cr or Pu atom higher. The list leaves out further states, from +36 up."]}}